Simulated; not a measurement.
{"formula": "CaLa2MgCo", "space_group": "P4/mmm", "property": "optical response and colour of a metal", "method": {"name": "r²SCAN", "program": "dft", "known_error": "In our tests on 21 metals, its reflectance near 633 nm missed the measured one by 4 percentage points in the median, but by 19 to 28 in copper, TiN and AuAl₂, and in an earlier test by 38 in VN."}, "notes": ["The spectrum is that of independent particles, without local fields or spin–orbit coupling. The free electrons' damping isn't calculated, but taken as 0.1 eV. The transitions between bands are smeared by 0.1 eV, and their lifetimes, which would smooth peaks and dips, are left out.", "A reflectance is a flat surface's at normal incidence, and the colour is that of its mirror reflection in daylight. They and ε are means over polarisations. The film is free-standing and has that mean ε, and the sunlight is AM1.5G. The sphere is far smaller than the wavelength, and a value for a range is a mean over photon energy.", "r²SCAN misplaces the f levels of La, so the transitions from or to them are unreliable.", "The lowest plasmon is taken as the first energy at which ε₁ rises through zero with an ε₂ under 2, or under 5 if that zero is sharp. The strongest peak of energy loss can lie far higher. Over 8 eV ε₁ often grazes zero, so the plasmon can be many eV wide, and another zero could have counted. Its energy hasn't been tested against measurement.", "The remaining notes are on the crystal's structure and ground state.", "r²SCAN puts the magnetic metals Cr, Fe and Co too low in energy beside many of their compounds, so one that has been made can seem unstable, most of all where that element is among its competing phases."], "structure": {"cell": {"a": 5.308, "c": 5.38}, "sites": [["Ca", "1a", 0, 0, 0], ["La", "2e", 0, 0.5, 0.5], ["Mg", "1c", 0.5, 0.5, 0], ["Co", "1d", 0.5, 0.5, 0.5]], "relaxed_in": "r²SCAN", "starting_structure": "a calculated one from the Alexandria database"}, "values": {"unscreened_plasma_energy_of_free_electrons_eV": 3.2, "least_unscreened_plasma_energy_over_polarisations_eV": 2.88, "polarisation_of_plasmon_and_onset": "across c", "lowest_plasmon_eV": 10.78, "interband_onset_eV": null, "reflectance_percent": {"450 nm": 52, "550 nm": 51, "633 nm": 56, "650 nm": 58}, "permittivity_at_633_nm": {"ε1": -4.6, "ε2": 13}, "interband_ε2": {"0.5 eV": 64, "0.75 eV": 43, "1 eV": 34, "1.25 eV": 28, "1.5 eV": 22, "2 eV": 13, "3 eV": 8.5, "5 eV": 3.6}, "plasmonic_quality_−ε1/ε2_at_633_nm": 0.34, "colour_CIELAB": {"L*": 77, "a*": 2, "b*": -1, "C*": 2}, "sunlight_absorbed_by_an_opaque_piece_percent": 40, "daylight_through_a_10_nm_film_percent": 31, "width_of_hyperbolic_range_eV": 0.0, "absorption_of_a_small_sphere_in_water_um2_per_um3": {"400 to 700 nm": 23, "700 to 1350 nm": 6.0}, "mean_interband_ε2_from_800_to_2500_nm": 36}, "ground_state": {"method": "r²SCAN", "program": "dft", "energy_above_hull_meV_per_atom": 88, "magnetic_order": "none"}, "notes_on_the_results": {"notes": ["The free electrons' plasma energy is 3.20 eV (3.3 across c and 2.9 along c). The plasmon is given for light polarised across c, where the crystal conducts best. With the transitions between bands, the lowest plasmon lies at 10.78 eV, where that polarisation's ε₁ rises through zero and ε₂, with the free electrons' part, is 0.27. By axis, the lowest plasmons are: none under 8 eV across c and 6.50 eV (a zero at 5.12 eV is too damped) along c.", "Up to 8 eV, the mean ε₂ of the transitions between bands has local peaks of 4.4 at 5.6 eV and 2.6 at 6.9 eV. For light polarised across c, the ε₂ of the transitions between bands is already over 1 at 0.3 eV, the lowest energy that is looked at, so no onset is given. A clear window, in which it stays under 1 just above the plasmon, is looked for only where the plasmon lies under 5 eV.", "The absorption of a small sphere of it in water has no strong, clear peak between 0.5 and 5 eV, but rises to 113 μm² per μm³ by 5 eV. The sphere's plasmon needs ε₁ near −3.5 and a small ε₂.", "From 5.12 eV to 5.73 eV, ε₁ is negative for one polarisation and positive for another, and that is the widest of several such stretches. But to count as hyperbolic it has to be larger in size than ε₂ in both, and no such range is 0.05 eV wide. Within that stretch it comes nearest at 5.52 eV, where ε is −3.0 + 4.6i across c and 1.3 + 3.4i along c."]}, "run_times": {"this_property": ["r²SCAN single point with independent-particle optics (5 atoms, 392 k-points, 196-point k-mesh for the optics, 107 bands, k·p interpolation between the k-points): 39 s on 4 vCPUs (AMD EPYC)."]}}